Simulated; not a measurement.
{"formula": "FeSi", "space_group": "P2_13", "property": "altermagnetism and spin splitting", "method": {"name": "r²SCAN", "program": "dft", "known_error": "Its classing of a given order agreed with a second analysis for all 137 antiferromagnets in our tests, so it is as sure as the calculated order and structure."}, "notes": ["The remaining notes are on the crystal's structure and ground state.", "r²SCAN can give a metal moments that are too large, or that the real one lacks, and can choose the wrong order."], "caution": "The crystal's structure or ground state is in some doubt; see the notes after the results.", "values": {"is_altermagnet": false, "largest_spin_moment_within_a_sphere_μB": 1.5, "best_other_order_less_best_altermagnet_meV_per_magnetic_atom": -5.7}, "structure": {"cell": {"a": 4.445}, "sites": [["Fe", "4a", 0.1109, 0.1109, 0.1109], ["Si", "4a", 0.4052, 0.4052, 0.4052]], "relaxed_in": "r²SCAN", "starting_structure": "a calculated one from the Materials Project"}, "ground_state": {"method": "r²SCAN", "program": "dft", "energy_above_hull_meV_per_atom": 0, "magnetic_order": "antiferromagnetic", "kind_of_order_is_decided_in_this_method": false}, "notes_on_the_results": {"notes": ["In the calculated order, spins are opposed in 1/3 of the Fe–Fe pairs at 2.73 Å. The real crystal's pattern can be another.", "It isn't an altermagnet, since a translation takes one spin's atoms to the other's, which makes the two spins' bands the same at every k-point. Of the orders that were searched, the best altermagnet lies 5.7 meV per Fe higher.", "The remaining notes are on the crystal's structure and ground state.", "The magnetic order is undecided, since the lowest states are too close to rank with confidence.", "In its magnetic order, a distortion strains the crystal by up to 1.5% and shifts atoms by up to 0.05 Å, which is averaged out in the structure that is given."]}}